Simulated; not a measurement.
{"formula": "Pd3P2S8", "space_group": "P-3m1", "property": "the gap and the moments in a hybrid functional", "method": {"name": "a hybrid functional, starting from the crystal as relaxed in r²SCAN+rVV10", "program": "dft", "settings": {"hybrid": "r2SCAN0"}, "run_in": "r²SCAN0", "as_run": ["The DFT code calculated the crystal as relaxed in r²SCAN+rVV10, with no atom moved, in r²SCAN0, which has 25% exact exchange at every range, with the rest of exchange and correlation from r²SCAN."], "in_general": "Bands and any moments are made self-consistent in the hybrid from the ground state's magnetic order, with atoms held and without spin–orbit coupling. The less a crystal screens, the more exact exchange it needs. In our tests against 125 nonmagnetic solids' measured gaps, HSE06 was mostly nearer where PBE0 gave under 5 eV, which averaged 0.5 too wide. PBE0 was nearer above. Beyond 6.5 eV both fell short. The DFT code gives the levels and the moments, and our own scripts find the band edges among them."}, "notes": ["The DFT code calculated the crystal as relaxed in r²SCAN+rVV10, with no atom moved, in r²SCAN0, which has 25% exact exchange at every range, with the rest of exchange and correlation from r²SCAN."], "values": {"band_gap_by_r²SCAN0_in_eV": 3.48}, "structure": {"cell": {"a": 6.882, "c": 7.242}, "sites": [["Pd", "3e", 0.5, 0, 0], ["P", "2d", "1/3", "2/3", 0.3333], ["S", "2d", "1/3", "2/3", 0.5972], ["S", "6i", 0.1794, 0.8206, 0.1872]], "relaxed_in": "r²SCAN+rVV10", "starting_structure": "a measured one from the Crystallography Open Database"}, "notes_on_the_results": {"notes": ["Band gap (r²SCAN0): 3.48 eV, indirect, from A to K. The least direct gap is 3.68 eV, at K. r²SCAN+rVV10's own gap is 1.69 eV, and its least direct gap is 1.83 eV."]}, "run_times": {"this_calculation": ["r²SCAN0 single point with band energies (13 atoms, 48 k-points, bands at 1 k-point): 29 s on 16 vCPUs (AMD EPYC)."]}}